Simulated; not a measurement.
{"material": "amorphous Sc₂O₃ on monolayer WS₂", "family": "amorphous insulators on monolayer channels", "design": {"channel": "WS2", "host": "Sc", "guest": null, "share": 0.3, "nitrogen": 0}, "what": "one periodic stack of amorphous Sc₂O₃ and monolayer WS₂, with two interfaces", "formula": "Sc46W12H8O73S24", "method": "A stack is periodic, with one perfect trigonal prismatic sheet of 12 formula units between the two faces of a film of the insulator. The film was melted and quenched alone by the learned potential PET-MAD, with every mass set to 25 u, and four hydrogens on each face, which extra anions balance (two H₂O in an oxide). Restraints kept it within 21 Å, the anions apart, and each hydrogen on an anion near its face. That potential, with D3's dispersion, laid the sheet on the film and set the stack's height. Then r²SCAN+rVV10 relaxed its atoms for up to about eight steps at Γ, and r²SCAN at one other k-point lined up the sheet and the film's middle by the potentials at their atoms. The insulator's edges are medians over 6 cells of the glass alone, which PET-MAD quenched and r²SCAN relaxed. They are from PBE0 with 1/ε∞ of exact exchange, in one snapshot of PET-MAD's zero-point and 300 K vibrations. The sheet is cut from the 2H crystal, as r²SCAN+rVV10 relaxes that. Its edges are the free sheet's in HSE06, each moved as spin–orbit coupling moves r²SCAN's. The code is our DFT code, but for the crystal, the spin–orbit shifts and the glass's ε∞, which are VASP's.", "check_against_measurements": {"summary": "This method failed its check, against 20 barriers for holes by photoemission on MoS₂ and WS₂ of one or more layers. A change of insulator was 1.31 eV off (root mean square), where 0.5 was allowed and predicting no change gives 1.28. The values were 1.0 eV off, and the worst, one each of TiO₂ and ZnO, 2.5 eV. Three changes of channel on silica were 0.95 eV off, against 0.57. Six conduction edges by internal photoemission were from 0.4 eV too low to 1.4 eV too high. These figures are from before hydrogen was tethered to the anions in the melt. The channel's gap, which the barrier for electrons subtracts, is unchecked, as are the density, the permittivity and the bonds.", "properties": {}}, "caveats": ["The barriers rest on the dipoles of the film's faces, which the potential and the assumed amount of hydrogen set, and the standard errors leave that out. The potential feels no long-range field, and nothing keeps a film unpolarised. So a stack's barriers are for the film's middle, between faces whose own can differ by 2 eV. An insulator that is grown on a sheet may meet it quite differently, and its screening of the sheet's gap isn't included.", "A stack has a gap if r²SCAN gives it over 0.3 eV at its one k-point. The others are averaged in, and the mean is unsound if they are the majority.", "By our own rule, a cell is partly crystallised if its cations' strongest Bragg peak is over half a perfect crystal's. Glassy ones have 0.15 to 0.4 of it, and some lie between.", "The hybrid's gaps of these glasses can miss those of real films by about 2 eV either way. Silica's is 9.9 eV against a measured 8.9 (Afanas'ev and Stesmans, 2000).", "The quick quench leaves defects in some films, such as molecules of water, or silicon with under four anions."], "this_stack": {"electron_barrier_ev": 1.916, "hole_barrier_ev": 1.771, "r2scan_gap_at_one_k_point_ev": 2.429}, "mean_of_all_stacks": {"electron_barrier_ev": 2.327, "hole_barrier_ev": 1.36, "percent_with_a_gap": 100.0}, "partly_crystallised": false, "strongest_bragg_peak_of_the_cations": 0.45, "closest_pair_across_without_hydrogen": {"atoms": "S–O", "angstrom": 2.84}, "hydrogens_on_no_anion": 0, "oxygens_with_two_or_more_hydrogens": 0, "quench_ps": 14.4, "structure_from_learned_potential": {"lattice_angstrom": [[10.97, 0.0, 0.0], [-5.485, 9.5, 0.0], [0.0, 0.0, 23.388]], "sites_fractional": [["W", 0.1572, 0.646, 0.0706], ["S", 0.8233, 0.3126, 0.0034], ["S", 0.8247, 0.314, 0.1374], ["W", 0.3238, 0.9789, 0.0711], ["S", 0.9912, 0.6466, 0.0036], ["S", 0.9905, 0.6456, 0.1377], ["W", 0.1568, 0.1445, 0.0699], ["S", 0.8235, 0.8116, 0.0043], ["S", 0.8242, 0.813, 0.1381], ["W", 0.3223, 0.4777, 0.0704], ["S", 0.989, 0.1451, 0.0042], ["S", 0.9898, 0.1477, 0.1352], ["W", 0.4899, 0.8123, 0.0711], ["S", 0.158, 0.4802, 0.0032], ["S", 0.1569, 0.4791, 0.1371], ["W", 0.4904, 0.312, 0.0709], ["S", 0.1574, 0.9784, 0.0038], ["S", 0.1573, 0.98, 0.1377], ["W", 0.6579, 0.6456, 0.0712], ["S", 0.3242, 0.312, 0.0035], ["S", 0.3208, 0.3101, 0.1364], ["W", 0.8223, 0.9776, 0.0705], ["S", 0.4909, 0.6457, 0.0044], ["S", 0.4888, 0.643, 0.1371], ["W", 0.6573, 0.1467, 0.0708], ["S", 0.3246, 0.8128, 0.0042], ["S", 0.3238, 0.8122, 0.1379], ["W", 0.8247, 0.4797, 0.0703], ["S", 0.4901, 0.1459, 0.0042], ["S", 0.4908, 0.1467, 0.1379], ["W", 0.9908, 0.8124, 0.0709], ["S", 0.6566, 0.4792, 0.004], ["S", 0.6583, 0.4788, 0.1371], ["W", 0.9904, 0.3147, 0.0699], ["S", 0.6561, 0.9785, 0.0042], ["S", 0.6573, 0.9801, 0.1372], ["O", 0.6498, 0.3385, 0.5226], ["O", 0.8567, 0.9399, 0.4923], ["O", 0.0844, 0.1125, 0.2515], ["Sc", 0.5848, 0.6123, 0.6378], ["O", 0.3661, 0.3402, 0.7893], ["Sc", 0.9511, 0.8767, 0.7798], ["O", 0.7128, 0.5856, 0.5438], ["Sc", 0.315, 0.9915, 0.4766], ["Sc", 0.398, 0.0609, 0.3374], ["O", 0.9456, 0.2407, 0.6757], ["O", 0.4595, 0.7419, 0.7638], ["Sc", 0.0303, 0.9591, 0.3119], ["O", 0.9716, 0.5177, 0.6155], ["O", 0.5194, 0.9806, 0.6146], ["O", 0.8254, 0.1959, 0.2813], ["Sc", 0.7568, 0.4663, 0.6056], ["Sc", 0.2627, 0.5, 0.6241], ["Sc", 0.8047, 0.5345, 0.4762], ["Sc", 0.4888, 0.5944, 0.2682], ["Sc", 0.0808, 0.6587, 0.5437], ["O", 0.719, 0.2683, 0.6294], ["O", 0.4881, 0.6547, 0.458], ["Sc", 0.2576, 0.9744, 0.7402], ["Sc", 0.9938, 0.376, 0.443], ["O", 0.1142, 0.3038, 0.5895], ["Sc", 0.7103, 0.0248, 0.4803], ["O", 0.1191, 0.5865, 0.3186], ["O", 0.3027, 0.86, 0.4126], ["Sc", 0.6174, 0.2394, 0.428], ["O", 0.6187, 0.5552, 0.3235], ["O", 0.2357, 0.6017, 0.5528], ["O", 0.152, 0.2844, 0.8895], ["O", 0.2908, 0.3817, 0.6833], ["O", 0.4816, 0.4198, 0.2365], ["O", 0.6138, 0.3398, 0.7379], ["O", 0.2693, 0.848, 0.6738], ["O", 0.9311, 0.999, 0.3707], ["O", 0.1945, 0.5566, 0.4286], ["O", 0.4245, 0.5149, 0.5681], ["O", 0.8294, 0.1264, 0.5569], ["O", 0.7871, 0.6193, 0.6627], ["O", 0.1704, 0.4761, 0.8083], ["Sc", 0.2307, 0.9743, 0.6089], ["O", 0.4303, 0.6335, 0.3478], ["Sc", 0.1027, 0.1823, 0.6692], ["O", 0.0626, 0.2087, 0.7621], ["O", 0.7943, 0.9205, 0.8053], ["O", 0.7393, 0.8056, 0.6086], ["O", 0.9902, 0.7783, 0.3551], ["Sc", 0.4548, 0.7984, 0.3918], ["O", 0.9113, 0.4973, 0.3937], ["O", 0.3903, 0.3789, 0.4682], ["O", 0.7978, 0.2043, 0.4318], ["O", 0.2084, 0.073, 0.3456], ["O", 0.1132, 0.2849, 0.4715], ["O", 0.2711, 0.451, 0.2626], ["Sc", 0.245, 0.2075, 0.4188], ["Sc", 0.8451, 0.0737, 0.7496], ["Sc", 0.4094, 0.7979, 0.5695], ["Sc", 0.0336, 0.1195, 0.5302], ["Sc", 0.0734, 0.6615, 0.6806], ["O", 0.4829, 0.5715, 0.8437], ["O", 0.0407, 0.8128, 0.7204], ["Sc", 0.2905, 0.273, 0.2724], ["Sc", 0.2993, 0.4986, 0.4924], ["O", 0.9356, 0.5199, 0.7384], ["O", 0.4488, 0.7082, 0.6411], ["Sc", 0.4398, 0.3284, 0.7048], ["O", 0.0149, 0.722, 0.4712], ["Sc", 0.7656, 0.5393, 0.743], ["Sc", 0.2213, 0.4794, 0.3403], ["Sc", 0.9298, 0.4166, 0.3124], ["Sc", 0.5133, 0.5215, 0.4001], ["O", 0.3788, 0.1447, 0.5587], ["Sc", 0.8277, 0.1065, 0.3592], ["Sc", 0.1118, 0.6849, 0.3922], ["O", 0.2766, 0.1208, 0.6849], ["O", 0.6524, 0.4371, 0.4154], ["Sc", 0.5667, 0.1525, 0.567], ["Sc", 0.5925, 0.3568, 0.2809], ["O", 0.4075, 0.1719, 0.2694], ["Sc", 0.1785, 0.1981, 0.8221], ["O", 0.0129, 0.3123, 0.3592], ["Sc", 0.3373, 0.5349, 0.754], ["O", 0.6744, 0.9958, 0.6979], ["Sc", 0.9282, 0.3149, 0.6006], ["O", 0.0492, 0.7777, 0.6044], ["O", 0.3268, 0.3578, 0.3575], ["O", 0.762, 0.6923, 0.4347], ["O", 0.935, 0.457, 0.5104], ["Sc", 0.6544, 0.1866, 0.7187], ["Sc", 0.9221, 0.8343, 0.6442], ["O", 0.7937, 0.6832, 0.7986], ["O", 0.654, 0.9411, 0.4014], ["Sc", 0.956, 0.8711, 0.4363], ["Sc", 0.4779, 0.3665, 0.5432], ["Sc", 0.7056, 0.9687, 0.6141], ["Sc", 0.6282, 0.7238, 0.7939], ["O", 0.4042, 0.1538, 0.4215], ["O", 0.1504, 0.0049, 0.8083], ["O", 0.603, 0.2131, 0.3438], ["O", 0.0714, 0.0339, 0.6021], ["O", 0.5453, 0.3991, 0.6279], ["O", 0.554, 0.5698, 0.7244], ["O", 0.6017, 0.8032, 0.2557], ["Sc", 0.8013, 0.592, 0.3545], ["Sc", 0.6788, 0.7376, 0.5085], ["O", 0.8089, 0.2302, 0.7724], ["Sc", 0.0071, 0.385, 0.7483], ["O", 0.5416, 0.0613, 0.489], ["O", 0.1398, 0.0358, 0.4749], ["O", 0.5964, 0.8613, 0.5355], ["O", 0.435, 0.8972, 0.3174], ["O", 0.462, 0.0317, 0.7447], ["O", 0.9327, 0.975, 0.7024], ["O", 0.803, 0.4818, 0.2839], ["O", 0.2717, 0.8616, 0.5446], ["Sc", 0.4583, 0.8641, 0.7018], ["O", 0.1827, 0.5471, 0.6976], ["H", 0.0303, 0.1292, 0.2231], ["H", 0.7421, 0.1564, 0.2579], ["H", 0.485, 0.8807, 0.2866], ["H", 0.637, 0.8575, 0.2213], ["H", 0.0894, 0.2536, 0.9212], ["H", 0.1602, 0.4264, 0.8444], ["H", 0.4321, 0.4102, 0.8172], ["H", 0.4392, 0.5723, 0.8792]]}, "structure_after_r2scan": {"lattice_angstrom": [[10.97, 0.0, 0.0], [-5.485, 9.5, 0.0], [0.0, 0.0, 23.388]], "sites_fractional": [["W", 0.1317, 0.6146, 0.0664], ["S", 0.7983, 0.2812, 0.998], ["S", 0.7979, 0.2815, 0.1325], ["W", 0.2982, 0.9476, 0.0662], ["S", 0.966, 0.6152, 0.9986], ["S", 0.9643, 0.614, 0.1331], ["W", 0.1314, 0.1139, 0.066], ["S", 0.7972, 0.7796, 0.9988], ["S", 0.7983, 0.7809, 0.1334], ["W", 0.2971, 0.4465, 0.0668], ["S", 0.9636, 0.1127, 0.9992], ["S", 0.9629, 0.1142, 0.1319], ["W", 0.4641, 0.7807, 0.0662], ["S", 0.1326, 0.4491, 0.9992], ["S", 0.1299, 0.447, 0.1336], ["W", 0.465, 0.2809, 0.0667], ["S", 0.1316, 0.9476, 0.9989], ["S", 0.1312, 0.9473, 0.1333], ["W", 0.6315, 0.6134, 0.0665], ["S", 0.2989, 0.2811, 0.9996], ["S", 0.2968, 0.2792, 0.1337], ["W", 0.7965, 0.9462, 0.0657], ["S", 0.4639, 0.6131, 0.9997], ["S", 0.4643, 0.6138, 0.1335], ["W", 0.6315, 0.1149, 0.0652], ["S", 0.298, 0.781, 0.9991], ["S", 0.2981, 0.7811, 0.1337], ["W", 0.7988, 0.4479, 0.0651], ["S", 0.4639, 0.1146, 0.9988], ["S", 0.4657, 0.1141, 0.1333], ["W", 0.9647, 0.7808, 0.0659], ["S", 0.6306, 0.4472, 0.9988], ["S", 0.6342, 0.4471, 0.1328], ["W", 0.9646, 0.2818, 0.0655], ["S", 0.6301, 0.9465, 0.9985], ["S", 0.6312, 0.9492, 0.1322], ["O", 0.6583, 0.3475, 0.5229], ["O", 0.8651, 0.9483, 0.4942], ["O", 0.0876, 0.1164, 0.252], ["Sc", 0.592, 0.622, 0.6393], ["O", 0.3742, 0.3519, 0.7911], ["Sc", 0.9598, 0.888, 0.7815], ["O", 0.7205, 0.5946, 0.5454], ["Sc", 0.3243, 0.0001, 0.4774], ["Sc", 0.4087, 0.0709, 0.3379], ["O", 0.9546, 0.2513, 0.6772], ["O", 0.4702, 0.753, 0.7647], ["Sc", 0.0406, 0.9664, 0.3141], ["O", 0.9801, 0.5279, 0.6169], ["O", 0.527, 0.9899, 0.6159], ["O", 0.8278, 0.2002, 0.2847], ["Sc", 0.7654, 0.477, 0.6078], ["Sc", 0.2704, 0.5097, 0.6255], ["Sc", 0.8122, 0.5426, 0.4775], ["Sc", 0.4928, 0.5988, 0.2686], ["Sc", 0.0899, 0.6688, 0.545], ["O", 0.7278, 0.2786, 0.6305], ["O", 0.4949, 0.663, 0.4586], ["Sc", 0.2659, 0.9857, 0.742], ["Sc", 0.0018, 0.3844, 0.4451], ["O", 0.1227, 0.3128, 0.5913], ["Sc", 0.7185, 0.0338, 0.4819], ["O", 0.1223, 0.5924, 0.32], ["O", 0.3116, 0.8678, 0.4131], ["Sc", 0.6255, 0.2491, 0.4291], ["O", 0.6219, 0.5582, 0.324], ["O", 0.244, 0.6111, 0.5543], ["O", 0.1339, 0.2791, 0.891], ["O", 0.3001, 0.3934, 0.685], ["O", 0.4854, 0.4266, 0.2352], ["O", 0.6227, 0.3502, 0.7388], ["O", 0.2781, 0.8597, 0.6754], ["O", 0.9461, 0.0106, 0.3734], ["O", 0.2012, 0.5643, 0.4299], ["O", 0.4336, 0.5252, 0.5692], ["O", 0.8372, 0.1353, 0.5584], ["O", 0.7962, 0.6294, 0.6645], ["O", 0.1797, 0.4864, 0.81], ["Sc", 0.2395, 0.9847, 0.6105], ["O", 0.436, 0.6409, 0.3481], ["Sc", 0.1118, 0.1928, 0.6707], ["O", 0.072, 0.2196, 0.7629], ["O", 0.8033, 0.9314, 0.8072], ["O", 0.7477, 0.815, 0.6104], ["O", 0.9973, 0.7858, 0.3571], ["Sc", 0.4645, 0.8073, 0.3925], ["O", 0.9159, 0.5041, 0.3959], ["O", 0.397, 0.3867, 0.4691], ["O", 0.8057, 0.2129, 0.4332], ["O", 0.2185, 0.0814, 0.3466], ["O", 0.1203, 0.2931, 0.4733], ["O", 0.2739, 0.4549, 0.2633], ["Sc", 0.2519, 0.2146, 0.4195], ["Sc", 0.8533, 0.084, 0.7513], ["Sc", 0.4182, 0.8078, 0.5711], ["Sc", 0.0413, 0.1276, 0.5318], ["Sc", 0.082, 0.672, 0.682], ["O", 0.4915, 0.5828, 0.8457], ["O", 0.0496, 0.8245, 0.7218], ["Sc", 0.2946, 0.2789, 0.2725], ["Sc", 0.3064, 0.5074, 0.4938], ["O", 0.9441, 0.5302, 0.7393], ["O", 0.4574, 0.7178, 0.6426], ["Sc", 0.4482, 0.3385, 0.7064], ["O", 0.0237, 0.7304, 0.4723], ["Sc", 0.774, 0.5496, 0.7451], ["Sc", 0.2264, 0.4872, 0.341], ["Sc", 0.9322, 0.4209, 0.3152], ["Sc", 0.5174, 0.5276, 0.4009], ["O", 0.3886, 0.1544, 0.5599], ["Sc", 0.839, 0.1145, 0.3622], ["Sc", 0.1182, 0.6927, 0.3935], ["O", 0.2842, 0.1318, 0.6866], ["O", 0.6585, 0.4466, 0.4166], ["Sc", 0.5763, 0.1627, 0.568], ["Sc", 0.5987, 0.3676, 0.2815], ["O", 0.4157, 0.1815, 0.2703], ["Sc", 0.1855, 0.2103, 0.8238], ["O", 0.0214, 0.3201, 0.3613], ["Sc", 0.347, 0.5461, 0.755], ["O", 0.6836, 0.0082, 0.699], ["Sc", 0.9365, 0.3248, 0.6018], ["O", 0.0587, 0.7877, 0.6062], ["O", 0.3329, 0.3648, 0.3579], ["O", 0.7706, 0.7009, 0.4361], ["O", 0.943, 0.4656, 0.5122], ["Sc", 0.6643, 0.1979, 0.7197], ["Sc", 0.9313, 0.8446, 0.6461], ["O", 0.802, 0.6945, 0.8001], ["O", 0.6656, 0.9476, 0.4031], ["Sc", 0.9643, 0.8795, 0.4383], ["Sc", 0.4868, 0.3759, 0.544], ["Sc", 0.7142, 0.9777, 0.6155], ["Sc", 0.6373, 0.7349, 0.7961], ["O", 0.4131, 0.1628, 0.4221], ["O", 0.1597, 0.0197, 0.809], ["O", 0.6134, 0.2251, 0.3444], ["O", 0.0796, 0.043, 0.6039], ["O", 0.5529, 0.4088, 0.6291], ["O", 0.5621, 0.5795, 0.7262], ["O", 0.6066, 0.8044, 0.2521], ["Sc", 0.8066, 0.5995, 0.356], ["Sc", 0.6855, 0.7455, 0.5093], ["O", 0.8186, 0.2416, 0.7742], ["Sc", 0.0158, 0.3954, 0.7497], ["O", 0.5494, 0.0696, 0.4898], ["O", 0.1493, 0.0448, 0.4765], ["O", 0.6047, 0.87, 0.537], ["O", 0.4512, 0.9102, 0.3178], ["O", 0.4708, 0.0439, 0.7456], ["O", 0.9403, 0.9853, 0.7041], ["O", 0.8097, 0.4898, 0.2853], ["O", 0.28, 0.8708, 0.5459], ["Sc", 0.467, 0.8758, 0.7031], ["O", 0.1923, 0.5587, 0.6991], ["H", 0.0269, 0.1356, 0.2285], ["H", 0.7336, 0.1622, 0.2699], ["H", 0.5002, 0.8931, 0.2868], ["H", 0.655, 0.8623, 0.2198], ["H", 0.0467, 0.2473, 0.9109], ["H", 0.1658, 0.4368, 0.8462], ["H", 0.4403, 0.4228, 0.8186], ["H", 0.4439, 0.5853, 0.8798]]}, "definitions": "The barrier for holes is the channel's valence edge less the insulator's, and that for electrons is the insulator's conduction edge less the channel's. By our own rule, the glass's valence edge passes over one filled level for every 20 anions, which in oxides usually puts it 0.2 to 0.7 eV under the highest, and with nitrogen can put it further. Its conduction edge passes over up to as many empty levels that are spread over fewer than ten atoms.", "run_times": ["r²SCAN and HSE06 on the channel in our DFT code, 2 runs (3 to 12 atoms): 22 to 28 s each on 16 vCPUs (AMD EPYC, Intel Xeon).", "melt, quench and vibrations of the glass with PET-MAD, 6 runs (105 atoms): 959 to 2,937 s each on 4 vCPUs (AMD EPYC, Intel Xeon).", "r²SCAN relaxation of the glass in our DFT code, 6 runs (105 atoms): 75 to 466 s each on 16 vCPUs (AMD EPYC, Intel Xeon).", "levels of the glass in our DFT code, once with HSE06 and twice with dielectric-dependent PBE0, 6 runs (105 atoms): 253 to 497 s each on 16 vCPUs (AMD EPYC).", "melt and quench of the film with PET-MAD, 16 runs (127 atoms): 1,315 to 2,535 s each on 4 vCPUs (AMD EPYC, Intel Xeon).", "relaxation of the sheet on the film with PET-MAD and D3, 16 runs (163 atoms): 338 to 581 s each on 4 vCPUs (AMD EPYC).", "r²SCAN+rVV10 relaxation of the stack in our DFT code, 16 runs (163 atoms): 59 to 122 s each on 16 vCPUs (AMD EPYC, Intel Xeon)."]}